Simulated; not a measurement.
{"material": "amorphous SiO₂/largely crystalline HfO₂ with an oxide layer of Sn, at 3.6×10¹⁴ cations/cm²", "family": "thinner and thicker dipole layers between amorphous silica and largely crystalline hafnia", "design": {"dopant": "Sn", "codopant": null, "share": 50, "cations": 4}, "added_cations_1e14_per_cm2": {"Sn": 3.63}, "method": "Learned potentials made this structure. NEP89 quenched the two films, and PET-MAD relaxed them, and then, with every mass set to 25 u, melted the middle of the stack at 5000 K, held it at 3200 K for 4.5 ps, cooled it to 1400 K in 9 ps and then to 100 K, and relaxed it. r²SCAN at 500 eV (PAW, Γ point, dipole correction) then relaxed it for up to 12 steps, towards 0.12 eV/Å. Atoms tagged 0 stayed where the potentials put them, and those tagged 2 moved as one body. The undoped stacks' and crystalline oxides' values were calculated beforehand in the DFT code, with the same PAW files. A threshold shift is the vacuum step of a blank, which is the same stack with a layer of HfO₂, less this stack's. The blank's layer has as many cations as this one. What HSE06 adds to the blank is taken from a blank with eight. No cell was tested for whether bonds still join the silica to the hafnia.", "check_against_measurements": "At this dose the method failed its check. With La, Al and Y, mean shifts from the blank were 0.165 V off, where predicting no shift gives 0.166, though the three came out in the measured order. From the stack with no layer, which wasn't the check's zero, they were 0.05 V off. The measured values were interpolated or scaled from other doses, and the other elements and quantities are unchecked at this one. No measured shift was compared for Sn.", "limits": "There is no silicon channel, gate metal or fixed charge, and the layer was put at the interface by hand. The potentials have no explicit long-range electrostatics. PET-MAD's energies favour large dipoles more than r²SCAN's do, so it probably exaggerates differences between layers. The slab's free faces can set its gap. The melt's height is fixed by an assumed volume for each oxide, which the added thickness mostly repeats.", "note": "This is one small glass. Its step scatters from glass to glass by 0.6 to 1.2 V, depending on the layer, so only the mean of many is a prediction. A state's shares are as the DFT code divides it among the atoms, and another division would give other shares.", "zero_of_the_shifts": "The blank only adds HfO₂ to HfO₂, which should shift nothing, yet its vacuum step lies 0.21 ± 0.05 V from that of the stack with no layer, for an unknown cause. So the zero of these shifts is unsure by about that much, and those from the blank were mostly more negative than the measured ones. This layer's mean shift is negative from the blank and positive from the stack with no layer, so the calculation doesn't show which way it moves a threshold.", "threshold_shift_of_all_cells_V": {"mean": -0.082, "standard_error": 0.066, "cells": 118, "mean_from_the_stack_with_no_layer": 0.111}, "r2SCAN": {"vacuum_step_hafnia_less_silica_eV": -0.847, "slab_gap_eV": 3.264, "highest_filled_state_shares": {"O": 0.95, "Si": 0.0, "Hf": 0.05, "Sn": 0.0}, "lowest_empty_state_shares": {"O": 0.57, "Si": 0.08, "Hf": 0.02, "Sn": 0.33}, "threshold_shift_V": 0.086, "largest_force_left_eV_per_angstrom": 0.075, "dopants": {"Sn": {"effective_coordination_number": 5.18, "oxygen_bond_angstrom": 2.035, "share_of_its_oxygens_on_Si": 0.63, "share_of_its_oxygens_on_Hf": 0.47}}, "Si_O_Si_bridges": 39, "oxygens_on_one_Si": 18, "O_O_bonds": 0}, "structure_from_the_learned_potentials": {"cell_angstrom": [10.5, 10.5, 28.0], "elements": "O Si O O O Si Si Si Si O O Si O O Si O O Si O O O Si O O O O O Si Si Si O O O O O Si O Si O Si O O O Si Si O O O Si Si O O Si O Si O O O O O O Si O O Si O O O O O O Si Hf O O Hf O Hf O Hf O O Hf O Hf O O O O O Hf Hf Hf O O Hf O O O Hf O Hf O Hf O O O O Hf Hf Hf Hf O Hf O O O Hf O O O O O Hf O Hf O O O O Hf O O O O Hf O O O O O Hf O O O O Sn Sn Sn O O O O O O Sn", "tags": "000101101000011110101101111000110100010111000001100111101000011001010111222211211122221111112221221122221111221112222112212122111112211121222211111111111111", "positions_angstrom": [[9.705, 2.914, 5.3], [5.353, 4.503, 6.711], [2.316, 9.972, 5.825], [6.968, 6.209, 10.336], [0.91, 6.389, 7.64], [6.702, 7.122, 15.439], [5.725, 9.065, 10.99], [0.956, 6.766, 6.041], [3.713, 6.814, 15.507], [6.154, 0.969, 7.906], [7.594, 1.298, 5.738], [10.492, 2.656, 8.45], [0.578, 3.699, 7.355], [9.34, 7.467, 10.288], [4.158, 3.772, 9.416], [1.647, 7.028, 10.181], [2.287, 10.068, 10.068], [9.18, 1.547, 6.076], [5.216, 10.435, 10.283], [6.654, 5.392, 6.331], [9.725, 3.5, 12.79], [1.339, 9.628, 13.3], [1.204, 1.643, 8.828], [0.384, 0.342, 12.753], [6.744, 1.592, 17.317], [5.353, 4.083, 10.565], [7.811, 3.92, 11.168], [7.882, 5.614, 7.337], [3.874, 9.891, 6.361], [2.011, 6.292, 8.826], [0.839, 8.323, 12.265], [7.022, 8.702, 10.074], [5.508, 2.968, 6.194], [3.87, 7.847, 14.278], [10.183, 0.298, 5.727], [0.75, 9.684, 6.29], [4.953, 0.424, 5.659], [7.842, 7.381, 9.628], [9.308, 1.839, 7.675], [3.071, 1.984, 15.066], [10.212, 10.387, 10.181], [4.369, 2.578, 14.327], [0.666, 5.363, 5.218], [6.073, 1.426, 6.341], [3.725, 6.947, 6.524], [9.153, 5.271, 6.492], [5.13, 4.514, 8.332], [2.729, 4.683, 9.333], [9.126, 2.98, 11.328], [10.303, 4.247, 6.033], [4.221, 5.457, 6.066], [9.97, 3.16, 9.936], [1.027, 0.084, 9.241], [5.97, 9.439, 12.536], [6.829, 4.625, 10.033], [3.804, 10.355, 7.925], [8.746, 1.419, 11.628], [2.442, 7.147, 5.588], [4.506, 8.368, 6.286], [0.769, 9.697, 7.923], [0.193, 8.203, 5.824], [9.742, 7.777, 11.85], [4.548, 7.944, 10.861], [7.91, 7.113, 7.987], [4.909, 0.551, 8.875], [7.625, 6.701, 16.732], [7.689, 4.542, 8.558], [4.188, 2.136, 9.201], [3.37, 6.848, 8.12], [3.321, 0.315, 15.13], [9.506, 6.464, 12.701], [9.658, 0.09, 11.681], [0.87, 6.546, 22.343], [0.862, 2.544, 20.775], [0.87, 5.069, 20.959], [4.368, 1.292, 22.356], [9.667, 8.973, 19.149], [2.944, 4.44, 17.23], [2.619, 5.395, 22.776], [0.756, 7.496, 18.669], [7.378, 3.502, 14.315], [9.741, 4.72, 15.191], [6.117, 3.955, 21.249], [6.12, 0.144, 22.782], [0.866, 1.289, 22.355], [7.866, 10.322, 20.961], [9.448, 1.248, 18.599], [0.548, 8.653, 17.074], [2.547, 8.605, 19.084], [1.252, 9.373, 14.849], [6.029, 2.635, 15.421], [10.343, 2.691, 14.859], [7.868, 6.545, 22.346], [4.364, 7.792, 20.768], [0.868, 10.324, 20.954], [7.877, 2.626, 18.658], [2.616, 2.586, 22.73], [7.863, 2.545, 20.77], [7.177, 6.466, 14.076], [9.838, 10.33, 17.244], [6.12, 7.835, 22.723], [7.867, 1.293, 22.354], [4.369, 10.32, 20.967], [2.618, 3.953, 21.254], [5.04, 3.89, 16.64], [2.892, 9.675, 12.716], [5.289, 6.444, 15.979], [0.405, 3.24, 16.828], [6.118, 9.207, 21.251], [9.617, 9.21, 21.24], [4.398, 7.836, 18.611], [0.856, 2.318, 18.626], [8.05, 9.394, 17.18], [4.368, 6.54, 22.351], [2.612, 7.838, 22.721], [9.61, 2.589, 22.732], [7.864, 7.795, 20.761], [9.792, 4.954, 17.263], [9.417, 6.477, 18.597], [9.619, 5.4, 22.773], [4.367, 5.069, 20.96], [2.921, 5.439, 15.426], [9.618, 7.84, 22.711], [6.128, 5.173, 17.715], [4.364, 2.541, 20.77], [2.616, 9.206, 21.246], [2.344, 3.6, 19.026], [4.094, 5.786, 18.219], [9.612, 1.07, 15.665], [6.162, 9.174, 18.976], [7.91, 7.872, 18.622], [9.619, 0.145, 22.771], [6.118, 5.393, 22.774], [5.926, 0.576, 15.119], [4.344, 9.65, 17.335], [2.368, 9.615, 16.603], [2.613, 0.143, 22.774], [6.232, 6.745, 18.945], [7.867, 5.072, 20.958], [0.87, 7.794, 20.757], [6.115, 2.586, 22.725], [9.616, 3.957, 21.255], [6.283, 3.815, 19.179], [9.705, 3.74, 19.055], [1.332, 0.533, 17.695], [8.968, 9.196, 12.18], [8.485, 5.036, 13.632], [4.808, 9.647, 14.095], [2.683, 8.454, 11.059], [3.093, 7.67, 16.762], [6.285, 8.685, 15.368], [7.882, 4.055, 17.203], [2.926, 2.491, 16.586], [1.658, 2.294, 14.331], [1.177, 5.742, 17.685], [6.218, 10.19, 16.978]]}, "structure_after_r2SCAN": {"cell_angstrom": [10.5, 10.5, 28.0], "elements": "O Si O O O Si Si Si Si O O Si O O Si O O Si O O O Si O O O O O Si Si Si O O O O O Si O Si O Si O O O Si Si O O O Si Si O O Si O Si O O O O O O Si O O Si O O O O O O Si Hf O O Hf O Hf O Hf O O Hf O Hf O O O O O Hf Hf Hf O O Hf O O O Hf O Hf O Hf O O O O Hf Hf Hf Hf O Hf O O O Hf O O O O O Hf O Hf O O O O Hf O O O O Hf O O O O O Hf O O O O Sn Sn Sn O O O O O O Sn", "tags": "000101101000011110101101111000110100010111000001100111101000011001010111222211211122221111112221221122221111221112222112212122111112211121222211111111111111", "positions_angstrom": [[9.705, 2.914, 5.3], [5.353, 4.503, 6.711], [2.316, 9.972, 5.825], [6.944, 6.238, 10.318], [0.91, 6.389, 7.64], [6.624, 7.076, 15.187], [5.708, 9.049, 10.918], [0.956, 6.766, 6.041], [3.691, 6.729, 15.165], [6.154, 0.969, 7.906], [7.594, 1.298, 5.738], [10.492, 2.656, 8.45], [0.578, 3.699, 7.355], [9.328, 7.499, 10.244], [4.147, 3.772, 9.414], [1.643, 7.023, 10.182], [2.259, 10.05, 10.054], [9.18, 1.547, 6.076], [5.214, 10.461, 10.29], [6.654, 5.392, 6.331], [9.738, 3.462, 12.681], [1.278, 9.757, 13.21], [1.204, 1.643, 8.828], [0.297, 0.428, 12.624], [6.691, 1.573, 17.1], [5.34, 4.093, 10.56], [7.811, 3.979, 11.152], [7.882, 5.614, 7.337], [3.874, 9.891, 6.361], [2.011, 6.292, 8.826], [0.809, 8.401, 12.223], [6.998, 8.725, 9.988], [5.508, 2.968, 6.194], [3.816, 7.726, 13.888], [10.183, 0.298, 5.727], [0.75, 9.684, 6.29], [4.953, 0.424, 5.659], [7.833, 7.399, 9.604], [9.308, 1.839, 7.675], [3.085, 1.908, 14.864], [10.149, 10.392, 10.108], [4.37, 2.48, 14.09], [0.666, 5.363, 5.218], [6.073, 1.426, 6.341], [3.725, 6.947, 6.524], [9.153, 5.271, 6.492], [5.13, 4.514, 8.332], [2.723, 4.682, 9.32], [9.081, 2.969, 11.259], [10.303, 4.247, 6.033], [4.221, 5.457, 6.066], [9.95, 3.18, 9.9], [1.009, 0.084, 9.235], [5.975, 9.363, 12.465], [6.802, 4.655, 10.014], [3.804, 10.355, 7.925], [8.625, 1.42, 11.503], [2.442, 7.147, 5.588], [4.506, 8.368, 6.286], [0.769, 9.697, 7.923], [0.193, 8.203, 5.824], [9.742, 7.806, 11.802], [4.51, 7.963, 10.744], [7.91, 7.113, 7.987], [4.909, 0.551, 8.875], [7.534, 6.674, 16.484], [7.689, 4.542, 8.558], [4.186, 2.139, 9.192], [3.37, 6.848, 8.12], [3.34, 0.245, 15.016], [9.604, 6.447, 12.6], [9.563, 0.105, 11.59], [0.822, 6.496, 22.092], [0.814, 2.494, 20.524], [0.822, 5.019, 20.708], [4.32, 1.242, 22.104], [9.608, 8.931, 18.894], [2.888, 4.393, 16.986], [2.571, 5.346, 22.524], [0.683, 7.45, 18.447], [7.294, 3.577, 14.087], [9.725, 4.72, 14.994], [6.069, 3.906, 20.998], [6.072, 0.094, 22.531], [0.818, 1.239, 22.104], [7.818, 10.273, 20.71], [9.393, 1.214, 18.291], [0.533, 8.593, 16.858], [2.49, 8.547, 18.782], [1.142, 9.559, 14.762], [6.018, 2.592, 15.182], [10.393, 2.689, 14.648], [7.82, 6.495, 22.095], [4.316, 7.743, 20.517], [0.82, 10.274, 20.703], [7.838, 2.598, 18.411], [2.568, 2.536, 22.479], [7.815, 2.496, 20.519], [7.249, 6.592, 13.81], [9.811, 10.303, 16.934], [6.072, 7.785, 22.472], [7.819, 1.244, 22.103], [4.321, 10.27, 20.716], [2.57, 3.904, 21.003], [5.01, 3.805, 16.41], [2.841, 9.776, 12.647], [5.258, 6.233, 15.538], [0.461, 3.25, 16.602], [6.07, 9.157, 21.0], [9.569, 9.16, 20.989], [4.378, 7.799, 18.362], [0.805, 2.282, 18.411], [8.013, 9.375, 16.894], [4.32, 6.49, 22.099], [2.564, 7.788, 22.47], [9.562, 2.54, 22.48], [7.816, 7.745, 20.51], [9.777, 4.918, 17.043], [9.353, 6.432, 18.34], [9.571, 5.35, 22.522], [4.319, 5.019, 20.709], [2.818, 5.396, 15.187], [9.57, 7.791, 22.46], [6.083, 5.125, 17.452], [4.316, 2.492, 20.519], [2.568, 9.156, 20.995], [2.305, 3.563, 18.789], [4.062, 5.767, 17.914], [9.559, 1.12, 15.422], [6.162, 9.135, 18.737], [7.868, 7.842, 18.354], [9.571, 0.096, 22.52], [6.07, 5.344, 22.523], [5.93, 0.514, 14.917], [4.289, 9.732, 17.281], [2.357, 9.593, 16.508], [2.565, 0.094, 22.523], [6.185, 6.71, 18.682], [7.819, 5.023, 20.707], [0.822, 7.745, 20.506], [6.067, 2.536, 22.474], [9.568, 3.908, 21.003], [6.249, 3.791, 18.926], [9.671, 3.696, 18.813], [1.269, 0.513, 17.498], [8.923, 9.204, 12.133], [8.471, 5.058, 13.459], [4.733, 9.584, 13.95], [2.661, 8.453, 11.072], [3.24, 7.703, 16.407], [6.058, 8.596, 15.287], [7.86, 4.022, 16.957], [2.926, 2.437, 16.366], [1.684, 2.193, 14.111], [1.154, 5.731, 17.462], [6.163, 10.177, 16.793]]}, "run_times": ["melt and quench of 2 cells with the learned potential PET-MAD, 64 runs (156 atoms): 2,024 to 5,084 s each on 4 vCPUs (AMD EPYC, Intel Xeon).", "r²SCAN relaxation, 128 runs (156 atoms): 91 to 918 s each on 16 vCPUs (AMD EPYC, Intel Xeon).", "HSE06 single point, 4 runs (156 atoms): 401 to 711 s each on 16 vCPUs (AMD EPYC, Intel Xeon)."]}